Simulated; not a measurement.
{"material": "amorphous Ge₀.₆Al₀.₄O₁.₈ on Si", "family": "amorphous insulators on silicon, germanium and other cubic channels", "design": {"channel": "Si", "host": "Ge", "guest": "Al", "share": 0.4, "nitrogen": 0}, "what": "one periodic stack of amorphous Ge₀.₆Al₀.₄O₁.₈ and Si(001), with two interfaces", "formula": "Al18Ge27O97Si88", "method": "A stack is periodic, with two abrupt interfaces on Si(001), and has no native oxide, interlayer, hydrogen or fixed charge. The insulator has just enough extra anions to take the electrons of the faces' cut bonds. The insulator was melted and quenched between the faces by the learned potential PET-MAD, with every mass set to 25 u, under restraints that keep the channel whole, its back bonds free of anions, the anions apart and the film unpolarised. Then r²SCAN relaxed it for up to about eight steps at one k-point, with the channel's inner planes held, and lined up the two sides by the potentials at their atoms. The insulator's edges are medians over 6 cells of the glass alone, which PET-MAD quenched and r²SCAN relaxed. They are from PBE0 with 1/ε∞ of exact exchange, in one snapshot of PET-MAD's zero-point and 300 K vibrations. The channel's edges are HSE06's at r²SCAN's lattice, with the valence edge raised as spin–orbit coupling raises r²SCAN's. The code is our DFT code, but for the channel's lattice and spin–orbit shift and the glass's ε∞, which are VASP's.", "check_against_measurements": {"summary": "This method failed its check, against internal photoemission from one group on 12 channels and photoemission from seven groups on silicon. Between channels, a change in the insulator's conduction edge over the channel's valence edge was 0.68 eV off (root mean square), where 0.5 was allowed and predicting no change gives 0.70. A change of insulator was 0.69 eV off for electrons, against 0.64, and 0.87 for holes, against 0.92. Without silica, both were about twice as far off as predicting no change. Against internal photoemission, the conduction edges of insulators other than silica lay 0.5 eV too low on silicon, on average, and 0.5 eV too high on germanium. Barriers for holes were 0.7 eV too high on average, and Al₂O₃'s and HfO₂'s on silicon 0.9 to 2.3 eV too high. Nine of the alloy channels weren't compared, SiGe among them. The channel's gap, which the barrier for electrons subtracts, is unchecked, as are the density, the permittivity and the bonds.", "properties": {}}, "caveats": ["The potential feels no long-range field, and it sets where the ions near the interface end up, and so the interface's dipole. Melting eight pairs again in r²SCAN moved their mean barriers by up to 0.7 eV, and the standard errors leave that out.", "A stack has a gap if r²SCAN gives it over 0.3 eV at its one k-point. The others are averaged in, and the mean is unsound if they are the majority.", "By our own rule, a cell is partly crystallised if its cations' strongest Bragg peak is over half a perfect crystal's. Glassy ones have 0.15 to 0.4 of it, and some lie between.", "The hybrid's gaps of these glasses can miss those of real films by about 2 eV either way. Silica's is 9.9 eV against a measured 8.9 (Afanas'ev and Stesmans, 2000)."], "this_stack": {"electron_barrier_ev": null, "hole_barrier_ev": null, "r2scan_gap_at_one_k_point_ev": 0.217}, "mean_of_all_stacks": {"electron_barrier_ev": null, "hole_barrier_ev": null, "percent_with_a_gap": 10.0}, "partly_crystallised": false, "strongest_bragg_peak_of_the_cations": 0.159, "mean_atom_of_the_channel_faces": {"bonds_to_insulator_anions": 2.125, "bonds_to_insulator_cations": 0.0, "bonds_along_the_face": 0.0, "share_with_under_four_bonds": 0.0}, "largest_force_left_ev_angstrom": 0.182, "quench_ps": 15.0, "structure_from_learned_potential": {"lattice_angstrom": [[10.88, 0.0, 0.0], [0.0, 10.88, 0.0], [0.0, 0.0, 32.333]], "sites_fractional": [["Si", 0.0024, 0.0292, 0.4214], ["Si", 0.2126, 0.2306, 0.4155], ["Si", 0.0086, 0.5279, 0.4222], ["Si", 0.2144, 0.7354, 0.4217], ["Si", 0.5214, 0.0135, 0.4223], ["Si", 0.7318, 0.2226, 0.4213], ["Si", 0.5159, 0.5279, 0.4275], ["Si", 0.7323, 0.7335, 0.4399], ["Si", 0.1103, 0.3804, 0.3771], ["Si", 0.3739, 0.123, 0.3803], ["Si", 0.1116, 0.8789, 0.3801], ["Si", 0.3713, 0.6295, 0.3829], ["Si", 0.6201, 0.3777, 0.3838], ["Si", 0.8692, 0.1273, 0.3753], ["Si", 0.6286, 0.8671, 0.38], ["Si", 0.8641, 0.6351, 0.3799], ["Si", 0.9953, 0.2514, 0.3347], ["Si", 0.2484, 0.997, 0.338], ["Si", 0.9946, 0.7503, 0.3369], ["Si", 0.2508, 0.5008, 0.3383], ["Si", 0.4984, 0.2524, 0.3385], ["Si", 0.7469, 0.9941, 0.3365], ["Si", 0.4979, 0.7491, 0.338], ["Si", 0.7476, 0.4987, 0.3389], ["Si", 0.125, 0.125, 0.2944], ["Si", 0.375, 0.375, 0.2944], ["Si", 0.125, 0.625, 0.2944], ["Si", 0.375, 0.875, 0.2944], ["Si", 0.625, 0.125, 0.2944], ["Si", 0.875, 0.375, 0.2944], ["Si", 0.625, 0.625, 0.2944], ["Si", 0.875, 0.875, 0.2944], ["Si", 0.0, 0.0, 0.2524], ["Si", 0.25, 0.25, 0.2524], ["Si", 0.0, 0.5, 0.2524], ["Si", 0.25, 0.75, 0.2524], ["Si", 0.5, 0.0, 0.2524], ["Si", 0.75, 0.25, 0.2524], ["Si", 0.5, 0.5, 0.2524], ["Si", 0.75, 0.75, 0.2524], ["Si", 0.125, 0.375, 0.2103], ["Si", 0.375, 0.125, 0.2103], ["Si", 0.125, 0.875, 0.2103], ["Si", 0.375, 0.625, 0.2103], ["Si", 0.625, 0.375, 0.2103], ["Si", 0.875, 0.125, 0.2103], ["Si", 0.625, 0.875, 0.2103], ["Si", 0.875, 0.625, 0.2103], ["Si", 0.0, 0.25, 0.1682], ["Si", 0.25, 0.0, 0.1682], ["Si", 0.0, 0.75, 0.1682], ["Si", 0.25, 0.5, 0.1682], ["Si", 0.5, 0.25, 0.1682], ["Si", 0.75, 0.0, 0.1682], ["Si", 0.5, 0.75, 0.1682], ["Si", 0.75, 0.5, 0.1682], ["Si", 0.125, 0.125, 0.1262], ["Si", 0.375, 0.375, 0.1262], ["Si", 0.125, 0.625, 0.1262], ["Si", 0.375, 0.875, 0.1262], ["Si", 0.625, 0.125, 0.1262], ["Si", 0.875, 0.375, 0.1262], ["Si", 0.625, 0.625, 0.1262], ["Si", 0.875, 0.875, 0.1262], ["Si", 0.0004, 0.0005, 0.0845], ["Si", 0.2526, 0.25, 0.0824], ["Si", 0.0031, 0.4956, 0.0826], ["Si", 0.2551, 0.7518, 0.083], ["Si", 0.5006, 0.9969, 0.0827], ["Si", 0.7496, 0.2543, 0.082], ["Si", 0.5026, 0.5025, 0.0833], ["Si", 0.7512, 0.7485, 0.0839], ["Si", 0.1354, 0.3803, 0.0381], ["Si", 0.3766, 0.1215, 0.0401], ["Si", 0.1276, 0.8787, 0.0427], ["Si", 0.386, 0.6317, 0.0403], ["Si", 0.6333, 0.3904, 0.0388], ["Si", 0.8782, 0.1269, 0.0416], ["Si", 0.6282, 0.8718, 0.0404], ["Si", 0.8854, 0.6315, 0.0423], ["Si", 0.0204, 0.2337, 0.9993], ["Si", 0.2202, 0.0218, 0.9974], ["Si", 0.013, 0.7513, 0.9978], ["Si", 0.2386, 0.5396, 0.9973], ["Si", 0.5074, 0.2539, 0.0022], ["Si", 0.7908, 0.964, 0.0027], ["Si", 0.5271, 0.7323, 0.9935], ["Si", 0.7499, 0.5407, 0.9945], ["O", 0.7167, 0.1339, 0.6924], ["Al", 0.2574, 0.3994, 0.6615], ["O", 0.4713, 0.7204, 0.4952], ["O", 0.4779, 0.0374, 0.937], ["Al", 0.8008, 0.9575, 0.4939], ["O", 0.8558, 0.6936, 0.875], ["Al", 0.3833, 0.3959, 0.9265], ["O", 0.3803, 0.7445, 0.6132], ["O", 0.4987, 0.2408, 0.7451], ["Ge", 0.3634, 0.3501, 0.4893], ["O", 0.9437, 0.2871, 0.9585], ["Ge", 0.7782, 0.787, 0.6604], ["O", 0.0748, 0.3369, 0.5961], ["O", 0.3064, 0.5656, 0.7443], ["O", 0.4527, 0.2152, 0.4878], ["O", 0.5005, 0.1036, 0.5667], ["Al", 0.6947, 0.5095, 0.6577], ["O", 0.4344, 0.7299, 0.7014], ["O", 0.0206, 0.5052, 0.9032], ["Ge", 0.2509, 0.5719, 0.7935], ["O", 0.9293, 0.0549, 0.8792], ["Ge", 0.9894, 0.2298, 0.6253], ["O", 0.128, 0.6369, 0.9956], ["O", 0.6233, 0.8229, 0.6454], ["O", 0.453, 0.4705, 0.4699], ["Al", 0.6581, 0.2937, 0.864], ["Al", 0.8663, 0.5838, 0.5081], ["Ge", 0.6934, 0.4569, 0.5571], ["O", 0.0325, 0.8641, 0.7459], ["Ge", 0.8626, 0.9724, 0.5918], ["O", 0.3351, 0.9034, 0.5406], ["O", 0.6374, 0.633, 0.9801], ["Ge", 0.3512, 0.2017, 0.7719], ["Ge", 0.2843, 0.0108, 0.8438], ["O", 0.5901, 0.8331, 0.5602], ["Al", 0.3507, 0.586, 0.5869], ["O", 0.3571, 0.9072, 0.8751], ["Ge", 0.612, 0.9854, 0.5662], ["O", 0.603, 0.338, 0.5374], ["O", 0.761, 0.2973, 0.7589], ["O", 0.2877, 0.8982, 0.7423], ["Al", 0.8617, 0.1725, 0.7793], ["O", 0.7026, 0.8583, 0.4663], ["O", 0.7133, 0.9088, 0.8549], ["O", 0.3851, 0.0801, 0.8068], ["O", 0.241, 0.6248, 0.5486], ["O", 0.1559, 0.9543, 0.8163], ["Ge", 0.7634, 0.759, 0.839], ["O", 0.6774, 0.0652, 0.5183], ["O", 0.5556, 0.5207, 0.7552], ["Ge", 0.3799, 0.8481, 0.4931], ["Ge", 0.4982, 0.727, 0.6496], ["Al", 0.2894, 0.8722, 0.5907], ["O", 0.4165, 0.3014, 0.9667], ["O", 0.7141, 0.0258, 0.6049], ["O", 0.2831, 0.3961, 0.8809], ["O", 0.8591, 0.9152, 0.5422], ["O", 0.6304, 0.1148, 0.4336], ["Ge", 0.1481, 0.2772, 0.5507], ["Al", 0.878, 0.8735, 0.7555], ["O", 0.1293, 0.3724, 0.6905], ["Ge", 0.107, 0.6981, 0.5594], ["O", 0.2505, 0.3215, 0.4532], ["Ge", 0.8027, 0.2664, 0.6997], ["O", 0.9236, 0.996, 0.4618], ["O", 0.5807, 0.3603, 0.8176], ["O", 0.4003, 0.4022, 0.6923], ["O", 0.8057, 0.0209, 0.7645], ["Al", 0.4382, 0.5504, 0.7119], ["O", 0.5058, 0.3594, 0.8879], ["O", 0.1332, 0.4877, 0.8191], ["O", 0.6854, 0.3895, 0.6957], ["O", 0.8994, 0.8667, 0.0021], ["O", 0.8475, 0.6818, 0.4663], ["O", 0.322, 0.251, 0.6428], ["Ge", 0.9043, 0.3839, 0.9185], ["O", 0.5008, 0.5749, 0.5689], ["O", 0.6329, 0.1959, 0.98], ["O", 0.7834, 0.3695, 0.8854], ["O", 0.7857, 0.8682, 0.7082], ["O", 0.9442, 0.2128, 0.7276], ["O", 0.1142, 0.127, 0.4319], ["O", 0.2995, 0.5097, 0.9525], ["Ge", 0.1646, 0.8535, 0.7744], ["O", 0.1964, 0.1255, 0.8697], ["Al", 0.9138, 0.3341, 0.4931], ["O", 0.258, 0.9467, 0.9572], ["O", 0.8034, 0.2602, 0.4634], ["Ge", 0.5639, 0.1888, 0.5251], ["O", 0.8231, 0.7672, 0.7901], ["O", 0.5413, 0.5746, 0.6639], ["O", 0.706, 0.6037, 0.5311], ["O", 0.1912, 0.717, 0.8018], ["O", 0.3986, 0.5541, 0.8249], ["O", 0.1325, 0.8248, 0.589], ["O", 0.0049, 0.1702, 0.8041], ["Al", 0.3873, 0.9083, 0.9288], ["O", 0.9486, 0.108, 0.5931], ["Ge", 0.7768, 0.0539, 0.8611], ["O", 0.7571, 0.1772, 0.8263], ["O", 0.2038, 0.1383, 0.5721], ["Ge", 0.5299, 0.6257, 0.8001], ["O", 0.6262, 0.6242, 0.4392], ["O", 0.3296, 0.3308, 0.802], ["O", 0.2824, 0.5151, 0.6275], ["O", 0.101, 0.1463, 0.6579], ["Ge", 0.4839, 0.2628, 0.6724], ["O", 0.466, 0.7848, 0.9519], ["O", 0.9713, 0.6476, 0.5432], ["Al", 0.1037, 0.2303, 0.7113], ["O", 0.9579, 0.4729, 0.4668], ["O", 0.7931, 0.6324, 0.6681], ["O", 0.0298, 0.2992, 0.8778], ["O", 0.0409, 0.2588, 0.5124], ["O", 0.4839, 0.7689, 0.7836], ["O", 0.2494, 0.8072, 0.4641], ["O", 0.6702, 0.1426, 0.8932], ["Ge", 0.1293, 0.4266, 0.8687], ["Ge", 0.4386, 0.8511, 0.7395], ["Al", 0.6961, 0.0051, 0.7219], ["Ge", 0.2398, 0.1234, 0.6248], ["O", 0.8362, 0.5203, 0.9493], ["O", 0.9922, 0.7449, 0.9478], ["O", 0.1185, 0.6249, 0.4343], ["O", 0.1214, 0.131, 0.984], ["Ge", 0.6082, 0.3533, 0.7624], ["O", 0.7086, 0.4493, 0.6091], ["O", 0.8398, 0.427, 0.5311], ["O", 0.3076, 0.9829, 0.6296], ["O", 0.7467, 0.9861, 0.9538], ["O", 0.2815, 0.3647, 0.5363], ["O", 0.877, 0.3056, 0.6525], ["O", 0.6432, 0.6454, 0.8362], ["O", 0.4522, 0.9647, 0.4636], ["O", 0.2338, 0.1728, 0.7375], ["Al", 0.565, 0.6893, 0.5371], ["Ge", 0.6238, 0.0825, 0.9424], ["Al", 0.9238, 0.6399, 0.9182], ["O", 0.888, 0.8531, 0.628], ["Ge", 0.0434, 0.1455, 0.8546], ["Al", 0.4206, 0.3903, 0.8414], ["O", 0.5427, 0.9626, 0.7275]]}, "structure_after_r2scan": {"lattice_angstrom": [[10.88, 0.0, 0.0], [0.0, 10.88, 0.0], [0.0, 0.0, 32.333]], "sites_fractional": [["Si", 0.012, 0.0233, 0.4203], ["Si", 0.217, 0.229, 0.4154], ["Si", 0.0151, 0.5211, 0.4216], ["Si", 0.2208, 0.7274, 0.4221], ["Si", 0.5224, 0.0123, 0.4221], ["Si", 0.7373, 0.2153, 0.4204], ["Si", 0.5281, 0.516, 0.4269], ["Si", 0.7588, 0.7069, 0.4395], ["Si", 0.1146, 0.377, 0.3761], ["Si", 0.3753, 0.1217, 0.3797], ["Si", 0.12, 0.8735, 0.3809], ["Si", 0.3774, 0.6215, 0.3848], ["Si", 0.6263, 0.37, 0.3833], ["Si", 0.8749, 0.1216, 0.3755], ["Si", 0.6156, 0.879, 0.3747], ["Si", 0.8669, 0.632, 0.3796], ["Si", 0.9955, 0.2501, 0.3347], ["Si", 0.2492, 0.9957, 0.3378], ["Si", 0.9976, 0.7514, 0.3372], ["Si", 0.2528, 0.5005, 0.3381], ["Si", 0.4999, 0.2507, 0.3382], ["Si", 0.7501, 0.9958, 0.3355], ["Si", 0.4947, 0.743, 0.3377], ["Si", 0.748, 0.4969, 0.3385], ["Si", 0.125, 0.125, 0.2944], ["Si", 0.375, 0.375, 0.2944], ["Si", 0.125, 0.625, 0.2944], ["Si", 0.375, 0.875, 0.2944], ["Si", 0.625, 0.125, 0.2944], ["Si", 0.875, 0.375, 0.2944], ["Si", 0.625, 0.625, 0.2944], ["Si", 0.875, 0.875, 0.2944], ["Si", 0.0, 0.0, 0.2524], ["Si", 0.25, 0.25, 0.2524], ["Si", 0.0, 0.5, 0.2524], ["Si", 0.25, 0.75, 0.2524], ["Si", 0.5, 0.0, 0.2524], ["Si", 0.75, 0.25, 0.2524], ["Si", 0.5, 0.5, 0.2524], ["Si", 0.75, 0.75, 0.2524], ["Si", 0.125, 0.375, 0.2103], ["Si", 0.375, 0.125, 0.2103], ["Si", 0.125, 0.875, 0.2103], ["Si", 0.375, 0.625, 0.2103], ["Si", 0.625, 0.375, 0.2103], ["Si", 0.875, 0.125, 0.2103], ["Si", 0.625, 0.875, 0.2103], ["Si", 0.875, 0.625, 0.2103], ["Si", 0.0, 0.25, 0.1682], ["Si", 0.25, 0.0, 0.1682], ["Si", 0.0, 0.75, 0.1682], ["Si", 0.25, 0.5, 0.1682], ["Si", 0.5, 0.25, 0.1682], ["Si", 0.75, 0.0, 0.1682], ["Si", 0.5, 0.75, 0.1682], ["Si", 0.75, 0.5, 0.1682], ["Si", 0.125, 0.125, 0.1262], ["Si", 0.375, 0.375, 0.1262], ["Si", 0.125, 0.625, 0.1262], ["Si", 0.375, 0.875, 0.1262], ["Si", 0.625, 0.125, 0.1262], ["Si", 0.875, 0.375, 0.1262], ["Si", 0.625, 0.625, 0.1262], ["Si", 0.875, 0.875, 0.1262], ["Si", 0.999, 0.0006, 0.0851], ["Si", 0.2525, 0.2494, 0.0831], ["Si", 0.0023, 0.4952, 0.0834], ["Si", 0.2544, 0.7523, 0.0839], ["Si", 0.5005, 0.9962, 0.0838], ["Si", 0.7494, 0.2531, 0.0827], ["Si", 0.5026, 0.5013, 0.0838], ["Si", 0.7497, 0.7491, 0.0847], ["Si", 0.1324, 0.3781, 0.0393], ["Si", 0.3755, 0.1179, 0.0417], ["Si", 0.1256, 0.8779, 0.044], ["Si", 0.3836, 0.6295, 0.0417], ["Si", 0.6311, 0.3853, 0.0393], ["Si", 0.8742, 0.1245, 0.042], ["Si", 0.625, 0.871, 0.0413], ["Si", 0.8834, 0.6313, 0.0439], ["Si", 0.0207, 0.2286, 0.0023], ["Si", 0.2202, 0.0194, 0.0003], ["Si", 0.0089, 0.7519, 0.0003], ["Si", 0.2322, 0.539, 0.0008], ["Si", 0.5017, 0.2501, 0.004], ["Si", 0.7856, 0.9624, 0.0037], ["Si", 0.5247, 0.7292, 0.9966], ["Si", 0.7447, 0.5391, 0.9991], ["O", 0.726, 0.1046, 0.6909], ["Al", 0.2727, 0.3748, 0.6604], ["O", 0.4878, 0.7057, 0.4924], ["O", 0.4732, 0.0258, 0.9278], ["Al", 0.8133, 0.933, 0.489], ["O", 0.8635, 0.6786, 0.876], ["Al", 0.3693, 0.3957, 0.9325], ["O", 0.3933, 0.7169, 0.6136], ["O", 0.4965, 0.2172, 0.7525], ["Ge", 0.3771, 0.3372, 0.4885], ["O", 0.9434, 0.2779, 0.9604], ["Ge", 0.791, 0.76, 0.658], ["O", 0.0881, 0.3074, 0.5947], ["O", 0.3212, 0.5315, 0.7464], ["O", 0.4532, 0.1944, 0.4879], ["O", 0.5167, 0.0766, 0.565], ["Al", 0.7103, 0.4831, 0.6538], ["O", 0.4459, 0.6993, 0.7021], ["O", 0.018, 0.4956, 0.9058], ["Ge", 0.2609, 0.5495, 0.7947], ["O", 0.9243, 0.046, 0.8798], ["Ge", 0.0049, 0.1931, 0.6212], ["O", 0.1226, 0.6366, 0.9992], ["O", 0.6337, 0.7961, 0.6458], ["O", 0.4721, 0.4549, 0.4705], ["Al", 0.6418, 0.2961, 0.8781], ["Al", 0.8816, 0.5601, 0.5087], ["Ge", 0.7066, 0.4275, 0.5533], ["O", 0.045, 0.8276, 0.7437], ["Ge", 0.8781, 0.9401, 0.5874], ["O", 0.3582, 0.8791, 0.5411], ["O", 0.6358, 0.6308, 0.9822], ["Ge", 0.3465, 0.1802, 0.7771], ["Ge", 0.2722, 0.9872, 0.8459], ["O", 0.6106, 0.8038, 0.5594], ["Al", 0.364, 0.5598, 0.5848], ["O", 0.336, 0.8801, 0.8776], ["Ge", 0.6282, 0.958, 0.5631], ["O", 0.6175, 0.3077, 0.5341], ["O", 0.7571, 0.2735, 0.7586], ["O", 0.303, 0.8764, 0.7422], ["Al", 0.8656, 0.1507, 0.7778], ["O", 0.7205, 0.8444, 0.4555], ["O", 0.7139, 0.891, 0.8569], ["O", 0.3788, 0.0563, 0.8105], ["O", 0.2565, 0.6049, 0.5469], ["O", 0.1534, 0.9333, 0.8134], ["Ge", 0.7694, 0.7441, 0.8406], ["O", 0.6873, 0.0358, 0.5147], ["O", 0.5666, 0.4839, 0.7599], ["Ge", 0.3935, 0.8317, 0.4917], ["Ge", 0.5104, 0.6971, 0.6503], ["Al", 0.307, 0.8466, 0.59], ["O", 0.3995, 0.3001, 0.9721], ["O", 0.733, 0.0002, 0.6012], ["O", 0.2763, 0.3864, 0.885], ["O", 0.8681, 0.8845, 0.5377], ["O", 0.6322, 0.1111, 0.4344], ["Ge", 0.1658, 0.2577, 0.5489], ["Al", 0.8915, 0.8467, 0.7544], ["O", 0.1442, 0.3515, 0.6891], ["Ge", 0.122, 0.6768, 0.5572], ["O", 0.2594, 0.3183, 0.4534], ["Ge", 0.8109, 0.2388, 0.695], ["O", 0.9373, 0.9871, 0.4614], ["O", 0.5774, 0.3346, 0.8271], ["O", 0.414, 0.3769, 0.6922], ["O", 0.826, 0.9964, 0.7598], ["Al", 0.4553, 0.5197, 0.7146], ["O", 0.4969, 0.3605, 0.8959], ["O", 0.1378, 0.4766, 0.821], ["O", 0.7071, 0.3623, 0.6891], ["O", 0.8949, 0.8671, 0.0016], ["O", 0.8647, 0.6748, 0.4727], ["O", 0.338, 0.2252, 0.6428], ["Ge", 0.8983, 0.3826, 0.9242], ["O", 0.5113, 0.5505, 0.5656], ["O", 0.6172, 0.1938, 0.9757], ["O", 0.7799, 0.3614, 0.8902], ["O", 0.8003, 0.8371, 0.7065], ["O", 0.9486, 0.2003, 0.7258], ["O", 0.119, 0.126, 0.4319], ["O", 0.2866, 0.513, 0.9544], ["Ge", 0.1761, 0.8314, 0.7729], ["O", 0.187, 0.106, 0.8698], ["Al", 0.9293, 0.3158, 0.4908], ["O", 0.2578, 0.9439, 0.96], ["O", 0.8131, 0.2487, 0.4623], ["Ge", 0.5724, 0.1598, 0.5216], ["O", 0.829, 0.7527, 0.7915], ["O", 0.5579, 0.5471, 0.665], ["O", 0.717, 0.5745, 0.5284], ["O", 0.2133, 0.6991, 0.8008], ["O", 0.4051, 0.5329, 0.8273], ["O", 0.1487, 0.8031, 0.5866], ["O", 0.0072, 0.1604, 0.8035], ["Al", 0.3797, 0.8959, 0.9304], ["O", 0.9768, 0.0665, 0.5896], ["Ge", 0.7724, 0.0406, 0.8609], ["O", 0.759, 0.142, 0.8208], ["O", 0.2268, 0.1199, 0.5703], ["Ge", 0.54, 0.5971, 0.8024], ["O", 0.6439, 0.6069, 0.4391], ["O", 0.3272, 0.3082, 0.8082], ["O", 0.3, 0.4854, 0.6252], ["O", 0.1168, 0.1226, 0.6567], ["Ge", 0.4945, 0.2361, 0.6744], ["O", 0.4633, 0.7795, 0.9546], ["O", 0.9868, 0.6153, 0.5458], ["Al", 0.1105, 0.213, 0.7106], ["O", 0.9662, 0.4601, 0.466], ["O", 0.809, 0.6056, 0.6637], ["O", 0.0248, 0.2898, 0.8775], ["O", 0.0581, 0.243, 0.5107], ["O", 0.4967, 0.7379, 0.783], ["O", 0.2569, 0.7941, 0.4659], ["O", 0.6675, 0.1353, 0.8925], ["Ge", 0.123, 0.4165, 0.8709], ["Ge", 0.4519, 0.8228, 0.7397], ["Al", 0.7117, 0.9748, 0.7201], ["Ge", 0.2555, 0.0995, 0.6231], ["O", 0.8354, 0.5181, 0.9529], ["O", 0.9946, 0.7437, 0.9495], ["O", 0.122, 0.6191, 0.435], ["O", 0.1223, 0.1286, 0.986], ["Ge", 0.6101, 0.3143, 0.7739], ["O", 0.718, 0.425, 0.6052], ["O", 0.8564, 0.4018, 0.5307], ["O", 0.3203, 0.9581, 0.6288], ["O", 0.7387, 0.9801, 0.9545], ["O", 0.2975, 0.3493, 0.5365], ["O", 0.8858, 0.2607, 0.6464], ["O", 0.6528, 0.6245, 0.8379], ["O", 0.4627, 0.9538, 0.4639], ["O", 0.2347, 0.1571, 0.7402], ["Al", 0.5778, 0.6635, 0.5343], ["Ge", 0.6141, 0.0708, 0.9418], ["Al", 0.9265, 0.6357, 0.9217], ["O", 0.9, 0.8246, 0.625], ["Ge", 0.036, 0.1377, 0.8551], ["Al", 0.4116, 0.3734, 0.8481], ["O", 0.559, 0.9314, 0.7279]]}, "definitions": "The barrier for holes is the channel's valence edge less the insulator's, and that for electrons is the insulator's conduction edge less the channel's. By our own rule, the glass's valence edge passes over one filled level for every 20 anions, which in oxides usually puts it 0.2 to 0.7 eV under the highest, and with nitrogen can put it further. Its conduction edge passes over up to as many empty levels that are spread over fewer than ten atoms.", "notes_on_the_results": {"why_null": "Most of this design's stacks have no gap, so charge can cross their interfaces and pin the line-up. The mean barriers are left null, as are those of each stack with no gap."}, "run_times": ["r²SCAN and HSE06 on the channel's crystal in our DFT code (8 atoms): 26 s on 16 vCPUs (Intel Xeon).", "melt, quench and vibrations of the glass with PET-MAD, 6 runs (112 atoms): 2,410 to 2,509 s each on 4 vCPUs (AMD EPYC).", "r²SCAN relaxation of the glass in our DFT code, 6 runs (112 atoms): 117 to 485 s each on 16 vCPUs (AMD EPYC, Intel Xeon).", "levels of the glass in our DFT code, once with HSE06 and twice with dielectric-dependent PBE0, 6 runs (112 atoms): 287 to 1,444 s each on 16 vCPUs (AMD EPYC, Intel Xeon).", "melt and quench of the insulator on the channel with PET-MAD, 10 runs (230 atoms): 515 to 1,377 s each on 16 vCPUs (AMD EPYC, Intel Xeon).", "r²SCAN relaxation of the stack in our DFT code, 10 runs (230 atoms): 91 to 261 s each on 16 vCPUs (AMD EPYC, Intel Xeon)."]}